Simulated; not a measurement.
{"formula": "Ba2Pt3SnO12", "space_group": "Cm", "property": "orbital make-up of the electronic states", "method": {"name": "r²SCAN, with Löwdin's projections of the states", "program": "our DFT code", "known_error": "In our tests on 61 crystals, our DFT code and VASP agreed within 0.05 eV on a centre and 1 point on a share nine times in ten, but another choice of orbitals often changes a share by 10 to 60% of itself, and typically moves a centre by 0.1 eV, or by 0.3 for an early metal's d and 0.7 for a metal's p."}, "notes": ["Our DFT code projects the states on free atoms' orbitals, made orthogonal by Löwdin's method, and our own script averages over energy, so counts and shares are approximate.", "A shell's centre is the mean energy of the middle 80% of its filled states, over all its element's atoms, and its marks are the means around their 10% and 90% points. Its count includes its share of the bonds, so a formally empty shell has one too.", "What a shell has below the lowest energy that is counted, as in the 2s bands of N, O and F, is left out, so its count can be short.", "Energies are from the Fermi level, and states are counted down to −12 eV, or −17 for Ba 5p and Sn 5s. A shell may have gaps between its marks, so its centre is a mean and needn't be a level. Weight in a distant band can pull a mark far out, and the centre too.", "Densities of states are of both spins, and are converged to about 5%, except beside narrow peaks and in dips. Those at the Fermi level are averaged over about 0.1 eV, so beside a steep edge they take in its tail.", "The rest of the states lies in shells that aren't named, such as most elements' outer s, or in no orbital, as between the atoms. Most metals' empty p shells aren't projected on, so their neighbours' counts and shares take in part of that weight.", "The empty d shell of Ba is projected on for the shares, and not for the counts.", "The d shell of Ba is wide enough to take in part of the neighbours' states, so its weight at the Fermi level can be too high.", "These states are calculated without spin–orbit coupling, which would split Ba 5p, Pt 5d and Sn 5p.", "The remaining notes are on the crystal's structure and ground state.", "Without a U, r²SCAN can turn an insulating oxide or halide with moments into a metal.", "The magnetic orders were compared without spin–orbit coupling, which is strong on Pt, and can change which is lowest.", "r²SCAN can give a metal moments that are too large, or that the real one lacks, and can choose the wrong order."], "caution": "The crystal's structure or ground state is in some doubt; see the notes after the results.", "values": {"filled_shells": {"Ba 5p": {"electrons_per_atom": 5.9, "centre_eV": -11.58, "lower_mark_eV": -11.7, "upper_mark_eV": -11.5}, "Pt 5d": {"electrons_per_atom": 7.2, "centre_eV": -4.53, "lower_mark_eV": -7.4, "upper_mark_eV": -0.6}, "Sn 5s": {"electrons_per_atom": 0.6, "centre_eV": -6.47, "lower_mark_eV": -7.9, "upper_mark_eV": -2.8}, "Sn 5p": {"electrons_per_atom": 0.9, "centre_eV": -4.11, "lower_mark_eV": -6.6, "upper_mark_eV": -1.5}, "O 2p": {"electrons_per_atom": 4.9, "centre_eV": -2.92, "lower_mark_eV": -6.7, "upper_mark_eV": -0.6}}, "states_at_the_fermi_level_per_eV_per_atom": 0.26, "mean_states_per_eV_per_atom_in_ranges_from_the_fermi_level": {"−1.5 to 0 eV": 0.81, "−0.3 to 0 eV": 0.58, "0 to 0.3 eV": 0.18, "0 to 1.5 eV": 0.15}, "shares_at_the_fermi_level_percent": {"O 2p": 68, "Pt 5d": 27, "Ba 5d": 2, "the rest": 2}, "states_at_the_fermi_level_per_eV_per_atom_of_its_element": {"Ba 5d": 0.046, "Pt 5d": 0.42, "Sn 5s": 0.006, "Sn 5p": 0.016, "O 2p": 0.27}}, "structure": {"cell": {"a": 12.334, "b": 7.1, "c": 7.151, "beta": 124.59}, "sites": [["Ba", "2a", 0, 0, 0], ["Ba", "2a", 0.2401, 0, 0.7241], ["Pt", "2a", 0.5878, 0, 0.3699], ["Pt", "4b", 0.337, 0.2507, 0.3651], ["Sn", "2a", 0.5903, 0, 0.8674], ["O", "2a", 0.2633, 0, 0.3264], ["O", "2a", 0.5025, 0, 0.041], ["O", "2a", 0.6801, 0, 0.7004], ["O", "2a", 0.9104, 0, 0.4088], ["O", "4b", 0.2016, 0.2887, 0.4216], ["O", "4b", 0.2097, 0.2703, 0.0338], ["O", "4b", 0.4539, 0.2142, 0.6963], ["O", "4b", 0.4725, 0.2105, 0.3116]], "relaxed_in": "r²SCAN", "starting_structure": "a calculated one from the Alexandria database"}, "ground_state": {"method": "r²SCAN", "program": "our DFT code", "energy_above_hull_meV_per_atom": 121, "magnetic_order": "ferromagnetic", "kind_of_order_is_decided_in_this_method": false}, "notes_on_the_results": {"notes": ["Within 1.5 eV of the Fermi level the density of states, per eV and atom and averaged over about 0.1 eV, is highest (0.95) at the lower end of that range. Within 1.5 eV of the Fermi level it is lowest (0.000) at the upper end of that range.", "The remaining notes are on the crystal's structure and ground state.", "The crystal's relaxation began in space group R-3m with 18 atoms in the primitive cell, and didn't keep that symmetry.", "The magnetic order is undecided, since the lowest states are too close to rank with confidence.", "Spin–orbit coupling takes the ground state's density of states at the Fermi level from 0.26 to 0.35 per eV per atom."]}, "run_times": {"this_property": ["Our DFT code, r²SCAN single point with density of states, 2 runs (36 atoms, 6×6×6 k-mesh, 11×11×11 k-mesh for the density of states, spin-polarised): 21 min each on 16 vCPUs (AMD EPYC).", "Of these, the runs added for the analysis of the shells (methods run: r²SCAN) used 5.5 vCPU-hours.", "Of these, the runs added for the analysis of the Fermi level (methods run: r²SCAN) used 5.7 vCPU-hours.", "A calculation may also rest on runs that weren't added for it."]}}